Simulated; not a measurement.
{"film": "organosilicate glass (SiCOH) with CH₂ as a quarter of its bridges", "guest": "Ti", "charge": "0", "method": "Plane-wave PAW DFT in our DFT code, at Γ, in fixed periodic cells with one added atom of the guest. Many starts were proposed by a learned potential, and r²SCAN found every structure here, with a cutoff of 330 eV, coarse grids and a held total spin. Energies are single points at those structures, with a free spin and the program's search for lower electronic states, in r²SCAN, r²SCAN+rVV10 and PBEsol at 570 eV, and in HSE06 and DD-PBE0 at 510 eV. (The cutoffs are smooth, and the program's warnings quote their upper ends, 10% higher.) Another method may prefer another site, spin or path than r²SCAN's. DD-PBE0 is PBE0 with 1/ε∞ of exact exchange, here 0.44. A full shell with a wide gap was tested for a magnetic state only in r²SCAN. There is no spin–orbit coupling, and no thermal or zero-point term. A cell's highest filled and lowest empty Kohn–Sham levels are given where they lie at the guest, shifted for its images, which can put them outside the gap.", "cells": "The film is modelled by 5 periodic cells, with no surface, which were chosen from 12 for a low energy and a wide gap. Each was built from chosen groups, with no dangling bond, by Wooten, Winer and Weaire's bond switching on our own rough springs, at a chosen 1.75 g/cm³, so its chemistry is assumed, and a deposited film has more defects. The learned potential PET-MAD-S 1.6 then relaxed each, with or without a brief anneal, and kept whichever of 50 or more local disturbances lowered it, and r²SCAN+rVV10 relaxed it to zero stress. This record uses 3 of them.", "check_against_measurements": "This film and charge haven't been checked. In the method's main check, which it missed, singly charged ions' barriers in SiO₂ and As₂Se₃ were about a quarter too low. Six looser comparisons were from 56% too low to 31% too high, and four disputed or doubtful measurements were missed by factors of 2 to 9.", "known_errors": "Cells' barriers scatter by a median 21% of their mean. A missed chain leaves a barrier too high, and a missed site too low. Searched twice as hard from another seed, 11 barriers under 2.8 eV moved by a mean of 7% (37% at worst). Higher ones are usually too high: 11 moved by a mean of 12% (39% at worst), mostly downwards. The RPA, at r²SCAN's structures, differed from 113 full shells' barriers by a mean of 4%, and VASP's r²SCAN from 14 barriers by 1%. In cells four times as large, 9 barriers at charge +1 moved by a mean of 1.4%, and 3 other saddles weren't found again. Real films have rarer and deeper traps, and other defects, than a few small cells do.", "film_alone": {"atoms_in_a_cell": {"Si": 32, "C": 16, "O": 48, "H": 32}, "density_g_per_cm3": 1.85, "r²SCAN_permittivity_at_Γ_as_a_median_of_three_cells": {"static": 3.51, "optical": 2.25}, "gap_at_Γ_eV": {"r²SCAN": 5.6, "r²SCAN+rVV10": 5.43, "PBEsol": 5.04, "HSE06": 6.34, "DD-PBE0": 8.67}}, "definitions": "A cell's barrier is the highest top on the lowest chain of hops found that takes the guest from its lowest site to a site at least 10 Å away, and counts from the lowest site. The search, in r²SCAN, pulled the guest from the low sites in many directions, ran elastic bands between some of them, converged the saddles that mattered, and relaxed to both sides of each. The other methods were run only at the first site and r²SCAN's one or two highest tops, so they can miss their own highest. It's that atom's own barrier, with no field and no other defect. The charge is the whole cell's, and the barrier has no correction for its images. The film's strain energy is that of its atoms as they stand, with the guest taken away, over the untouched film. Its lasting change compares the last site with the first, each emptied and relaxed. Two of the film's atoms count as bonded up to 0.33 Å over their covalent radii's sum, unless both are Si, Ge, B or P and they share two or more N, O or C neighbours. A bond is listed as broken or made only if their distance also changes by over 0.5 Å, and a metal's contacts with metals, Si or Ge aren't listed.", "this_charge's_mean_energy_over_the_stablest_at_mid-gap_eV": {"r²SCAN": 0.5, "HSE06": 0.67}, "mean_barrier_eV": {"r²SCAN": 2.54, "r²SCAN+rVV10": 2.52, "PBEsol": 2.4, "HSE06": 2.63, "DD-PBE0": 2.75}, "methods_spread_percent_of_r²SCAN's": 14, "methods_agree_on_the_cells'_order": false, "rates": {"about": "log₁₀ of the rate a second of such a move, from each method's mean barrier, with an assumed prefactor of 10¹³ a second, no field, and the film and the charge unchanged. An error of 0.2 eV is 1.5 powers of ten at 400 °C.", "100 °C": {"r²SCAN": -21.3, "r²SCAN+rVV10": -21.0, "PBEsol": -19.4, "HSE06": -22.5, "DD-PBE0": -24.1, "r²SCAN's_slowest_and_fastest_cells": [-25.2, -17.4]}, "400 °C": {"r²SCAN": -6.0, "r²SCAN+rVV10": -5.9, "PBEsol": -5.0, "HSE06": -6.7, "DD-PBE0": -7.6, "r²SCAN's_slowest_and_fastest_cells": [-8.2, -3.8]}}, "by_cell": {"cell 1": {"search": "10 paths that a learned potential proposed, 166 pulls (19 of them drawing together atoms of the film that had lost a bond) and 16 bands met 138 sites and 26 converged saddles, in 10,127 force calls, of which the last 3,661 gained little or nothing.", "barrier_eV": {"r²SCAN": 2.25, "r²SCAN+rVV10": 2.25, "PBEsol": 2.05, "HSE06": 2.47, "DD-PBE0": 2.77, "r²SCAN in VASP 6.6.1": 2.25}, "r²SCAN": {"lowest_site": {"film's_bonds_changed": {"broken": {"C–H": 1}}, "neighbours_Å": "H 1.79, O 2.22, O 2.22, C 2.25", "guest's_Bader_charge_e": 1.41, "cell's_moment_μB": 2.0, "guest's_Hirshfeld_moment_μB": 1.74, "highest_filled_level": {"over_the_film's_valence_edge_eV": 4.14, "share_on_the_guest": 0.8}, "lowest_empty_level": {"over_the_film's_valence_edge_eV": 5.65, "share_on_the_guest": 0.5}, "film's_strain_energy_eV": 5.21, "atoms_within_3.6_Å_of_the_guest_xyz": "H -1.21 -1.02 -0.85; O 0.74 -1.57 1.38; O -0.82 1.53 1.38; C 1.23 1.37 -1.29; H 2.10 0.74 -1.55; H 1.38 -1.94 -1.52; O 1.70 1.25 2.20; Si 0.18 1.46 2.72; Si 0.37 1.54 -2.86; Si 0.16 -1.50 2.94; Si 1.83 -2.68 0.75; O -0.23 0.01 3.36; Si -2.46 1.78 1.54; H -3.12 -1.06 -0.93; O -0.22 0.12 -3.43; C 1.46 -2.93 -1.05; Si 1.96 2.83 -0.50; O -3.07 1.64 0.05"}, "highest_top": {"distance_from_the_lowest_site_Å": 5.4, "film's_bonds_changed_since_then": {"broken": {"C–H": 2}, "made": {"C–H": 1}}, "neighbours_Å": "H 1.81, H 1.83, C 1.95, O 2.15, O 2.51, O 2.64", "guest's_Bader_charge_e": 1.65, "cell's_moment_μB": 2.0, "guest's_Hirshfeld_moment_μB": 1.06, "highest_filled_level": {"over_the_film's_valence_edge_eV": 3.11, "share_on_the_guest": 0.79}, "lowest_empty_level": {"over_the_film's_valence_edge_eV": 4.0, "share_on_the_guest": 0.12}, "film's_strain_energy_eV": 8.7, "atoms_within_3.6_Å_of_the_guest_xyz": "H -0.59 -1.64 -0.48; H 0.06 1.58 0.93; C -1.37 0.14 1.38; O 1.99 -0.65 -0.50; O 0.74 0.56 -2.33; O 1.45 -1.13 1.90; Si 2.19 -0.14 -2.05; Si -2.94 0.59 0.60; Si 2.65 -1.41 0.82; O -2.73 1.81 -0.52; H -3.01 -1.64 -0.28; Si -1.55 -0.46 3.07"}, "hops": [{"top_eV": 1.68, "neighbours_at_the_top_Å": "H 1.75, H 1.81, C 1.99, O 2.19, O 2.20, O 2.45", "next_site_eV": 0.44, "neighbours_there_Å": "H 1.81, O 2.13, C 2.18, O 2.31, O 2.31", "guest_moves_Å": 0.8, "film's_largest_move_Å": 3.6, "lesser_sites_passed": 1}, {"top_eV": 1.23, "neighbours_at_the_top_Å": "H 1.79, C 2.17, H 2.22, H 2.44", "next_site_eV": 0.37, "neighbours_there_Å": "H 1.81, O 2.30, C 2.35, O 2.39, O 2.46, O 2.62", "guest_moves_Å": 4.3, "film's_largest_move_Å": 3.8, "lesser_sites_passed": 1}, {"top_eV": 1.39, "neighbours_at_the_top_Å": "H 1.87, H 1.87, C 2.30, O 2.43, O 2.49, Si 2.60, O 2.72", "next_site_eV": 0.47, "neighbours_there_Å": "H 1.80, O 2.15, C 2.19, O 2.67", "guest_moves_Å": 2.0, "film's_largest_move_Å": 2.8, "lesser_sites_passed": 1}, {"top_eV": 2.25, "neighbours_at_the_top_Å": "H 1.81, H 1.83, C 1.95, O 2.15, O 2.51, O 2.64", "next_site_eV": 0.48, "neighbours_there_Å": "H 1.79, C 2.28, O 2.30, O 2.31, H 2.35, H 2.45", "guest_moves_Å": 4.0, "film's_largest_move_Å": 2.7, "lesser_sites_passed": 3}, {"top_eV": 1.25, "neighbours_at_the_top_Å": "H 1.81, H 1.84, H 2.20, C 2.22, O 2.29, O 2.38", "next_site_eV": 0.31, "neighbours_there_Å": "H 1.76, C 2.28, O 2.30, O 2.45", "guest_moves_Å": 3.8, "film's_largest_move_Å": 3.3, "lesser_sites_passed": 3}, {"top_eV": 1.01, "neighbours_at_the_top_Å": "H 1.79, O 2.24, H 2.29, C 2.38, O 2.66, O 2.74", "next_site_eV": 0.89, "neighbours_there_Å": "H 1.77, H 2.23, O 2.30, C 2.33, O 2.35", "guest_moves_Å": 1.8, "film's_largest_move_Å": 1.1}], "film's_bonds_changed_at_the_end": {"broken": {"C–H": 1}, "made": {"C–H": 1}}, "lasting_change_in_the_film_eV": 0.0}}, "cell 2": {"search": "133 pulls and 6 bands met 106 sites and 10 converged saddles, in 5,570 force calls, of which the last 3,928 gained little or nothing.", "barrier_eV": {"r²SCAN": 2.53, "r²SCAN+rVV10": 2.53, "PBEsol": 2.56, "HSE06": 2.48, "DD-PBE0": 2.49}, "r²SCAN": {"lowest_site": {"film's_bonds_changed": {"broken": {"C–H": 1}}, "neighbours_Å": "H 1.77, C 2.20, O 2.23, O 2.29, H 2.35", "guest's_Bader_charge_e": 1.37, "cell's_moment_μB": 2.0, "guest's_Hirshfeld_moment_μB": 1.71, "highest_filled_level": {"over_the_film's_valence_edge_eV": 3.72, "share_on_the_guest": 0.78}, "lowest_empty_level": {"over_the_film's_valence_edge_eV": 5.42, "share_on_the_guest": 0.47}, "film's_strain_energy_eV": 5.08, "atoms_within_3.6_Å_of_the_guest_xyz": "H -0.81 0.36 -1.53; C 1.59 1.52 0.10; O -0.72 -0.73 1.97; O 0.61 -2.16 0.46; H -1.50 1.81 0.09; H 2.42 1.18 0.72; Si 0.40 -1.97 2.10; C -1.23 2.64 0.77; Si 0.65 2.84 0.97; H -2.24 -0.84 -2.23; Si 2.21 1.85 -1.56; H 1.71 -0.11 2.84; Si -2.24 -0.61 2.64; O 2.33 0.57 -2.60; Si 1.00 -3.39 -0.59"}, "highest_top": {"distance_from_the_lowest_site_Å": 7.6, "film's_bonds_changed_since_then": "none", "neighbours_Å": "H 1.78, H 2.00, O 2.25, O 2.34, O 2.43", "guest's_Bader_charge_e": 1.44, "cell's_moment_μB": 2.0, "guest's_Hirshfeld_moment_μB": 1.79, "lowest_empty_level": {"over_the_film's_valence_edge_eV": 3.71, "share_on_the_guest": 0.75}, "film's_strain_energy_eV": 6.09, "atoms_within_3.6_Å_of_the_guest_xyz": "H -0.93 -1.25 0.86; H -0.14 0.15 1.99; O 0.65 0.36 -2.13; O 1.61 1.67 -0.25; O 2.28 -0.72 -0.42; C 0.74 0.76 2.31; Si 2.16 0.61 -1.38; H 1.53 0.02 2.51; Si 1.44 2.21 1.32; O -2.04 2.40 0.97; H -1.70 2.27 -1.89; Si -0.15 1.07 -3.43; O -3.45 0.81 -0.56"}, "hops": [{"top_eV": 0.88, "neighbours_at_the_top_Å": "H 1.79, C 2.41, O 2.42, O 2.50, Si 2.67, O 2.67, O 2.74", "next_site_eV": 0.47, "neighbours_there_Å": "H 1.80, O 2.20, O 2.31, C 2.37", "guest_moves_Å": 3.0, "film's_largest_move_Å": 1.9, "lesser_sites_passed": 1}, {"top_eV": 2.05, "neighbours_at_the_top_Å": "H 1.76, H 2.00, O 2.10, H 2.31", "next_site_eV": 1.69, "neighbours_there_Å": "H 1.77, O 2.14, O 2.26, O 2.32", "guest_moves_Å": 4.4, "film's_largest_move_Å": 5.8}, {"top_eV": 2.53, "neighbours_at_the_top_Å": "H 1.78, H 2.00, O 2.25, O 2.34, O 2.43", "next_site_eV": 1.83, "neighbours_there_Å": "H 1.76, H 2.13, O 2.26, O 2.33, O 2.34, O 2.59", "guest_moves_Å": 3.0, "film's_largest_move_Å": 1.0, "lesser_sites_passed": 1}, {"top_eV": 2.15, "top_is": "the highest point of a pull or a band, as no saddle converged", "neighbours_at_the_top_Å": "H 1.74, H 2.14, O 2.17, O 2.24, O 2.53", "next_site_eV": 0.0, "neighbours_there_Å": "H 1.77, C 2.20, O 2.23, O 2.29, H 2.35", "guest_moves_Å": 3.4, "film's_largest_move_Å": 5.5, "lesser_sites_passed": 1}], "film's_bonds_changed_at_the_end": "none", "lasting_change_in_the_film_eV": 0.0}}, "cell 3": {"search": "8 paths that a learned potential proposed, 664 pulls (61 of them drawing together atoms of the film that had lost a bond) and 18 bands met 308 sites and 47 converged saddles, in 28,132 force calls, of which the last 8,265 gained little or nothing.", "barrier_eV": {"r²SCAN": 2.83, "r²SCAN+rVV10": 2.77, "PBEsol": 2.6, "HSE06": 2.94, "DD-PBE0": 2.99}, "r²SCAN": {"lowest_site": {"film's_bonds_changed": {"broken": {"Si–O": 1, "C–H": 2}, "made": {"Si–H": 1, "C–H": 1}}, "neighbours_Å": "O 1.91, C 2.23, O 2.24, O 2.25", "guest's_Bader_charge_e": 1.49, "cell's_moment_μB": 2.0, "guest's_Hirshfeld_moment_μB": 1.73, "highest_filled_level": {"over_the_film's_valence_edge_eV": 4.18, "share_on_the_guest": 0.83}, "film's_strain_energy_eV": 7.17, "atoms_within_3.6_Å_of_the_guest_xyz": "O -0.01 1.72 0.82; C -1.09 -1.05 1.63; O 1.80 0.38 -1.28; O -0.20 -0.76 -2.11; H -1.10 -0.13 2.23; Si 1.29 -0.32 -2.71; O -2.74 -0.29 -1.66; Si -0.34 3.24 0.57; Si -0.05 -2.24 2.47; O 1.34 -2.58 1.68; Si -1.72 -0.87 -2.78; Si 3.24 1.09 -0.87; O 3.37 0.99 0.73; Si -2.83 -1.57 1.57"}, "highest_top": {"distance_from_the_lowest_site_Å": 2.0, "film's_bonds_changed_since_then": {"broken": {"Si–H": 1, "C–H": 1}, "made": {"Si–O": 1, "C–H": 1}}, "neighbours_Å": "H 1.75, O 2.20, O 2.27, O 2.28, O 2.37, O 2.80", "guest's_Bader_charge_e": 1.43, "cell's_moment_μB": 2.0, "guest's_Hirshfeld_moment_μB": 1.74, "highest_filled_level": {"over_the_film's_valence_edge_eV": 3.43, "share_on_the_guest": 0.77}, "lowest_empty_level": {"over_the_film's_valence_edge_eV": 4.73, "share_on_the_guest": 0.71}, "film's_strain_energy_eV": 6.25, "atoms_within_3.6_Å_of_the_guest_xyz": "H 0.27 1.45 -0.96; O 1.25 0.98 1.53; O 2.11 -0.83 0.08; O -1.64 -1.53 -0.43; O -2.22 0.81 0.18; O 0.66 -2.44 -1.21; H -0.30 -2.18 1.91; Si 2.71 0.29 1.08; H 1.69 0.64 -2.35; Si -0.86 -2.33 -1.69; Si 2.09 -1.56 -1.48; Si 0.38 2.35 1.84; Si -2.95 -0.52 -0.44; O -1.13 1.93 2.26; O -1.08 -1.23 -2.86; O 0.26 3.27 0.54; C 2.01 -0.33 -2.73; Si -2.54 1.86 1.42"}, "hops": [{"top_eV": 1.21, "neighbours_at_the_top_Å": "O 2.13, C 2.25, O 2.31, O 2.33, O 2.38, O 2.74", "next_site_eV": 0.44, "neighbours_there_Å": "O 1.93, C 2.31, O 2.35, O 2.36, O 2.40, O 2.70", "guest_moves_Å": 1.6, "film's_largest_move_Å": 1.3, "lesser_sites_passed": 2}, {"top_eV": 2.03, "neighbours_at_the_top_Å": "O 2.20, O 2.27, C 2.30, O 2.35, O 2.36, O 2.55", "next_site_eV": 1.21, "neighbours_there_Å": "O 2.19, O 2.26, O 2.27, C 2.29, O 2.35, O 2.55", "guest_moves_Å": 0.3, "film's_largest_move_Å": 4.3, "lesser_sites_passed": 2}, {"top_eV": 2.57, "top_is": "the highest point of a pull or a band, as no saddle converged", "neighbours_at_the_top_Å": "O 2.16, C 2.28, O 2.30, O 2.30, O 2.40, O 2.50", "next_site_eV": 1.6, "neighbours_there_Å": "O 2.11, C 2.28, O 2.28, O 2.31, O 2.37, O 2.52", "guest_moves_Å": 0.2, "film's_largest_move_Å": 2.4}, {"top_eV": 2.83, "neighbours_at_the_top_Å": "H 1.75, O 2.20, O 2.27, O 2.28, O 2.37, O 2.80", "next_site_eV": 0.75, "neighbours_there_Å": "H 1.81, C 2.21, O 2.25, O 2.26, O 2.32", "guest_moves_Å": 4.9, "film's_largest_move_Å": 3.4, "lesser_sites_passed": 7}, {"top_eV": 2.22, "neighbours_at_the_top_Å": "H 1.72, C 2.21, O 2.27, O 2.27, H 2.43", "next_site_eV": 0.96, "neighbours_there_Å": "H 1.77, O 2.15, O 2.25, C 2.26, O 2.71", "guest_moves_Å": 2.7, "film's_largest_move_Å": 3.9, "lesser_sites_passed": 3}, {"top_eV": 2.57, "top_is": "the highest point of a pull or a band, as no saddle converged", "neighbours_at_the_top_Å": "H 1.76, O 2.21, O 2.25, O 2.32, O 2.54", "next_site_eV": 2.33, "neighbours_there_Å": "H 1.75, O 2.21, O 2.27, O 2.38, O 2.38, O 2.48", "guest_moves_Å": 4.8, "film's_largest_move_Å": 5.1, "lesser_sites_passed": 3}], "film's_bonds_changed_at_the_end": {"broken": {"Si–H": 1, "C–H": 1}, "made": {"Si–O": 1, "C–H": 1}}, "lasting_change_in_the_film_eV": -1.48}}}, "doubts": ["Some of these results are doubtful; see the notes after them."], "notes_on_the_results": {"doubts": ["At the highest top in cell 1, the state in PBEsol and DD-PBE0 has a moment of about 0 μB, but the structure was found with 2.", "At the highest top in cell 1, the program questions the state or energy in PBEsol (changed_orbitals).", "At the highest top in cell 2, in r²SCAN, r²SCAN+rVV10 and PBEsol, an electron lies in the film, away from the guest.", "In cell 2 the guest leaves the film damaged, so a lower way probably exists, which may be a collective one."]}, "run_times": ["further relaxations at one charge, in r²SCAN at the searches' cutoff, in our DFT code, 3 runs (129 atoms): 232 to 251 s each on one H100.", "a stretch of the search for hops, in r²SCAN at the searches' cutoff, in our DFT code, 6 runs (129 atoms): 1,027 to 4,226 s each on one H100.", "searches for saddles and their ends with a learned potential, and not DFT, 4 runs (129 atoms): 494 to 626 s each on one shared H100.", "saddles from proposed paths, in r²SCAN at the searches' cutoff, in our DFT code, 2 runs (129 atoms): 637 to 872 s each on one H100.", "bands that could complete a lower chain, in r²SCAN at the searches' cutoff, in our DFT code, 2 runs (129 atoms): 57 to 197 s each on one H100.", "single points in r²SCAN, with the search for lower states, in our DFT code, 11 runs (128 to 129 atoms): 62 to 1,163 s each on 8 vCPUs (AMD EPYC 9755, Intel Xeon 6975P-C, Intel Xeon Platinum 8488C).", "single points in r²SCAN, then r²SCAN+rVV10, then PBEsol, with the search for lower states, in our DFT code, 6 runs (129 atoms): 183 to 448 s each on 8 vCPUs (AMD EPYC 9755).", "single points in HSE06, then DD-PBE0, with the search for lower states, in our DFT code, 6 runs (129 atoms): 36 to 59 s each on one H100.", "relaxations of the film with the guest taken out, in r²SCAN at the searches' cutoff, in our DFT code, 3 runs (128 atoms): 248 to 560 s each on 4 vCPUs (AMD EPYC 9755)."]}